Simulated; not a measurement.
{"formula": "SrMg5Sb4", "space_group": "P-3m1", "property": "refractive index and optical absorption", "method": {"name": "r²SCAN+rVV10 by independent particles, moved to HSE06's gap, without excitons, local fields, phonons or spin–orbit coupling", "program": "dft", "known_error": "In our tests on 54 crystals with direct gaps over 1.2 eV, it missed the refractive index measured below the gap by 3% on average, while Abbe numbers were about a quarter too high, and absorption near the edge was often only half the measured."}, "notes": ["If p, d or f levels of Sb form a band edge, spin–orbit coupling mixes them, which can brighten a weak or forbidden transition, though not one that parity forbids.", "Coordinates of k are in the reciprocal axes of the conventional cell.", "The remaining notes are on the crystal's structure and ground state.", "Without spin–orbit coupling, a narrow gap in r²SCAN+rVV10 of a compound of Sb, Te, Hg or Tl can be too wide as well as too narrow.", "With spin–orbit coupling a gap in r²SCAN+rVV10 is usually too narrow, so it needn't be nearer the real one than the gap without."], "caution": "Some of these results are doubtful; see the notes after them.", "values": {"refractive_index_at_long_wavelengths": 3.16, "electronic_permittivity": 9.97, "refractive_index_at_589_nm": 3.94, "refractive_index_at_589_nm_by_polarisation": {"across c": 3.81, "along c": 4.19}, "birefringence_at_long_wavelengths": 0.095, "birefringence_at_589_nm": 0.378, "abbe_number": null, "onset_of_direct_absorption_at_1_per_μm_eV": 2.0, "onset_above_band_gap_eV": 1.13, "onset_of_direct_absorption_at_10_per_μm_eV": 2.45, "direct_absorption_at_589_nm_per_μm": 3.8, "efficiency_of_an_ideal_solar_cell_0.5_μm_thick_by_direct_absorption_percent": 7.7}, "structure": {"cell": {"a": 4.63, "c": 15.051}, "sites": [["Sr", "1a", 0, 0, 0], ["Mg", "1b", 0, 0, 0.5], ["Mg", "2d", "1/3", "2/3", 0.1972], ["Mg", "2d", "1/3", "2/3", 0.6722], ["Sb", "2d", "1/3", "2/3", 0.3914], ["Sb", "2d", "1/3", "2/3", 0.8648]], "relaxed_in": "r²SCAN+rVV10", "starting_structure": "a calculated one, made by putting other elements into a structure from the Materials Project or the Crystallography Open Database and relaxing it with the learned potential PET-OMat"}, "ground_state": {"method": "r²SCAN+rVV10", "program": "dft", "energy_above_hull_meV_per_atom": 8, "magnetic_order": "none"}, "notes_on_the_results": {"notes": ["Every transition is moved up by 0.12 eV, which makes the least direct gap 1.83 eV, as in HSE06. The band gap in HSE06 is 0.87 eV, and without phonons nothing is absorbed between the two.", "The transition across r²SCAN+rVV10's least direct gap, at a point near k = (0, 0.44, 0.33), is forbidden or nearly so: its Kane energy 2|p|²/m is under 0.01 eV. The first transition at that point whose mean Kane energy is 1 eV or more lies 0.95 eV higher.", "The polarisations' onsets lie close together: their spread, from where one reaches 1 per μm to where all do, is 0.07 eV.", "Up to 9 eV, the mean ε₂, smoothed, has a peak of 25 at 3.6 eV.", "Light of 589 nm lies above the direct gap, so the index there is the real part of a complex one, which we haven't tested and which can change fast with the wavelength. The mean index rises by 0.5714 from 656 to 486 nm, for an Abbe number of 5.1, which doesn't count, since the crystal absorbs at or near those wavelengths.", "Sunlight (AM1.5G) offers 52.1 mA/cm² above the band gap of 0.87 eV, of which a film 500 nm thick on a mirror, with no reflection at its front, absorbs 15.2 by direct transitions. With only the radiative loss of a perfect absorber with that gap, a film's efficiency would be 7.7%. With so indirect a gap a real film also absorbs with a phonon's help, as silicon does, and could be far more efficient.", "Spin–orbit coupling, which is left out, narrows the least direct gap by 0.09 eV, and may move the onsets by as much.", "The onsets share the error of HSE06's gap. In our tests on 27 semiconductors to which it gave under 1 eV, HSE06 missed the measured gap by 0.2 eV on average."]}, "run_times": {"this_property": ["HSE06 single point with band energies (10 atoms, 72 k-points, bands at 1 k-point): 32 s on 16 vCPUs (AMD EPYC).", "r²SCAN+rVV10 single point with independent-particle optics, 2 runs (10 atoms, 144 k-points): 27 s (1 k-point for the optics, 24 empty bands) and 3.7 min (56 empty bands) on 4 vCPUs (AMD EPYC).", "Together these used 25 vCPU-minutes."]}}